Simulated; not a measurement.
{"fragment": "RuO2", "formula": "RuO2", "face": "RuAl(110)", "about": "Part of a network of reactions for the thermal atomic layer deposition of RuAl on itself. The slab was cut from the crystal at rev-vdW-DF2's lattice (a = 2.993 Å), and is 6.3 Å thick, with its lowest 50% of atoms held and Al and Ru outermost. In rev-vdW-DF2 its surface energy is 42% above that of the lowest face that was tried, (100), at chemical potentials midway between those of the film's equilibria with its two neighbouring solids. In rev-vdW-DF2's tests of this slab with Cl, CO and an adatom, a finer k-mesh than the energies' moved an energy of adsorption by up to 0.007 eV (0.4%), a wider cell (where the site was the same) by 0.01 eV (0.6%), and more held layers by 0.05 eV (2.7%), where the percentages are of those energies' mean size. The clean slab has no moment in rev-vdW-DF2, but r²SCAN+rVV10 has a magnetic state that is 1 meV an atom lower, which isn't used.", "method": "Plane-wave PAW DFT. rev-vdW-DF2 made the structures and vibrations, from starts that learned potentials proposed, and r²SCAN+rVV10, optB88-vdW and RPBE are single points on those structures. optB88-vdW is close kin to rev-vdW-DF2, so their agreement shows little, and RPBE has no dispersion, so it binds large fragments too weakly. A star marks what is adsorbed. Each fragment is alone in its cell on a clean face, where a film that grows is crowded and rough. Energies are electronic, with no zero-point energy unless they say so. The slab is Al32Ru32, with its lowest 32 atoms held, in a cell of 1.01 nm² by 22.5 Å, with a dipole correction. Its k-mesh is 2×2 shifted for structures and 3×3 for energies, which are extrapolated from a Gaussian smearing of 0.2 eV. Each energy had a search for lower electronic states. rev-vdW-DF2's also tested for a magnet, and the other methods have spin only where it found one. Free molecules and solids were relaxed in rev-vdW-DF2 too, in cells and meshes of their own, and each method has one cutoff for them and the slab. Atoms count as bonded within 1.22 times the sum of their covalent radii plus 0.1 Å, and hollows of different stacking aren't told apart. Wavenumbers are with the slab held still, so by the reduced mass the stretch of a bond to one of its atoms is too low, by up to about half where that atom is much the lighter.", "search": "The learned potential PET-MAD relaxed 112 starts, which were made by docking it at random sites. It then tried 64 changes to the lowest. Another learned potential relaxed 144 more starts. DFT relaxed 5 of the proposed structures.", "known_errors": ["Against 9 binding energies of H, O and small molecules on Ru, Rh and Ir, derived from measurements, the mean absolute error was 0.33 eV (29% of the mean size) in rev-vdW-DF2, 0.49 (43%) in r²SCAN+rVV10, 0.33 (29%) in optB88-vdW and 0.29 (25%) in RPBE. In rev-vdW-DF2, all of them were too strong. RPBE's error is mostly that of NH₃ and two alkanes, which it binds too weakly or not at all. In rev-vdW-DF2, 7 differences between them of over 0.2 eV (0.61 on average) were 25% off, and 100% had the right sign. So rev-vdW-DF2 missed our pass mark (0.2 eV and 25%, with differences under 50% off and 85% right in sign). Trends between faces are barely tested. No measured case had a halogen, a precursor or a large ligand, or was on Mo or a compound.", "In all 26 whole reactions that were checked against tabulated enthalpies (of metal halides, carbonyls and RuO₄), all four methods put the way from the gaseous precursor to the film too far uphill, by a mean 1.6 to 1.9 eV a molecule (47% to 57% of the mean size). Their spread doesn't show this error, and how it's shared among the steps is unknown.", "A random 75 early fragments were searched again, about three times as hard and from another seed. In rev-vdW-DF2 that found a state over 0.1 eV lower (3% of a mean formation energy) in 6 of them, by at most 0.8 eV. The larger ones among them had had about 50 to 65 starts on PET-MAD, where later ones have 112."], "first_starts_that_became_something_else_on_PET-MAD": {"RuO* + O*": 6, "Ru* + 2 O*": 1}, "adsorption_energy_eV": {"reaction": "RuO2(g) → RuO2*", "rev-vdW-DF2": -5.28, "r²SCAN+rVV10": -5.75, "optB88-vdW": -5.32, "RPBE": -3.72, "range": "2.03 eV, 40% of their mean size (0.47 eV without RPBE)", "signs": "agree"}, "formation_energy_eV": {"reaction": "Ru(solid) + 2 H2O(g) → RuO2* + 2 H2(g)", "rev-vdW-DF2": 0.75, "r²SCAN+rVV10": 0.75, "optB88-vdW": 0.45, "RPBE": 1.55, "range": "1.10 eV, 126% of their mean size (0.30 eV without RPBE)", "signs": "agree"}, "desorption": {"about": "Whole, by detailed balance with an ideal gas, assuming that every collision sticks with no barrier, on 15 sites a nm². It may react sooner. The adsorbate's atoms vibrate harmonically on a rigid slab, with imaginary modes and those under 50 cm⁻¹ raised to that, which understates the entropy of what is loosely bound.", "°C": [200, 300, 400], "rev-vdW-DF2_zero_point_change_on_adsorbing_eV": 0.05, "free_energy_of_adsorption_at_10_Pa_eV": {"rev-vdW-DF2": [-3.87, -3.58, -3.3], "r²SCAN+rVV10": [-4.34, -4.05, -3.77], "optB88-vdW": [-3.91, -3.62, -3.34], "RPBE": [-2.31, -2.03, -1.75]}, "log10_rate_constant_per_s": {"rev-vdW-DF2": [-37.3, -27.7, -21.0], "r²SCAN+rVV10": [-42.3, -31.8, -24.5], "optB88-vdW": [-37.8, -28.0, -21.3], "RPBE": [-20.8, -14.0, -9.3], "range": [21.5, 17.8, 15.2], "range_without_RPBE": [5.0, 4.1, 3.5]}}, "in_rev-vdW-DF2": {"bonded": "Ru to 2 Al and 2 Ru; O to 1 Al and 1 Ru; O to 2 Al and 1 Ru", "bonds_to_the_slab_Å": {"Ru1–Ru(s)": [2.25, 2.59], "Ru1–Al(s)": [2.42, 3.09], "O2–Al(s)": [1.83], "O2–Ru(s)": [2.06], "O3–Al(s)": [1.86, 1.97], "O3–Ru(s)": [2.37]}, "own_bonds_Å": {"Ru1–O2": 2.02, "Ru1–O3": 2.19}, "bader_charge_e": -2.47, "bader_charges_e": {"Ru1": 0.15, "O2": -1.21, "O3": -1.41}, "work_function_eV": {"clean": 4.91, "with_it": 4.92}, "d_band_centre_of_the_bonded_atoms_when_clean_eV": -0.83, "largest_move_of_a_slab_atom_Å": 0.38, "wavenumbers_cm-1": "109 159 215 249 361 372 416 458 489", "poses_and_their_eV_above_it_on_the_structures_mesh": [["Ru to 2 Al and 2 Ru; O to 1 Al and 1 Ru; O to 2 Al and 1 Ru", 0.0], ["Ru to 2 Al and 2 Ru; O to 2 Al and 1 Ru; O to 1 Al and 1 Ru", 0.0], ["Ru to 2 Al and 2 Ru; O to 2 Al and 1 Ru (×2)", 0.12], ["Ru to 2 Al and 2 Ru; O to 1 Al and 2 Ru (×2)", 0.29], ["Ru to 2 Al and 2 Ru; O to 1 Ru (×2)", 0.46]], "structure_Å": "Ru1 0.00 0.00 1.56; O2 -0.63 1.92 1.51; O3 1.12 -1.88 1.40; Al(s) -1.93 2.01 0.22; Al(s) 1.74 -0.63 0.01; Ru(s) 0.83 1.94 0.06; Ru(s) -1.16 -0.71 -0.23; Al(s) 0.03 -2.94 0.34; Ru(s) 2.61 -3.05 -0.02"}, "run_times": ["a search for a fragment's poses with the learned potential PET-MAD (67 atoms): 461 s on 16 vCPUs (Intel Xeon).", "relaxations with a learned potential, and not DFT (67 atoms): 19 s on one shared H100.", "rev-vdW-DF2 relaxation of a slab, 6 runs (64 to 67 atoms): 22 to 234 s each on 16 vCPUs (AMD EPYC, Intel Xeon).", "rev-vdW-DF2 single point on a slab, with a search for lower electronic states, 3 runs (64 to 67 atoms): 40 to 566 s each on 16 vCPUs (AMD EPYC, Intel Xeon).", "r²SCAN+rVV10 single point on a slab, with a search for lower electronic states, 2 runs (64 to 67 atoms): 60 to 179 s each on 16 vCPUs (AMD EPYC, Intel Xeon).", "optB88-vdW single point on a slab, with a search for lower electronic states, 2 runs (64 to 67 atoms): 37 to 61 s each on 16 vCPUs (AMD EPYC, Intel Xeon).", "RPBE single point on a slab, with a search for lower electronic states, 2 runs (64 to 67 atoms): 22 to 66 s each on 16 vCPUs (Intel Xeon).", "rev-vdW-DF2 force constants of an adsorbate by finite differences in the DFT code (67 atoms): 166 s on 16 vCPUs (AMD EPYC)."]}